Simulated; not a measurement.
{"formula": "Ag3Ni2RhO6", "space_group": "C2/m", "property": "magnetic ground state among collinear orders", "method": {"name": "r²SCAN+U (U = 2.4 eV on Ni)", "program": "dft", "known_error": "On oxides and halides with a U in our tests, it told rightly whether a magnet has a net moment or is an antiferromagnet in 158 of 184, missed measured ordered moments by 0.3 μB on average, and gave an order to 10 of 11 that really have none. Its competing phases and elements may have used any of our builds. Put on one zero, their energies agreed within 0.13 meV per atom in nine of ten, but about one magnetic run in fifty ended in another state."}, "notes": ["The moments are spins alone, and a site's is that within a sphere whose radius is about 0.4 of its atom's shortest bond. That holds only a third to three quarters of a 4d or 5d ion's spin.", "A label such as Ag1 counts that element's sites, in the structure's order.", "The polarisation is averaged over about 0.1 eV."], "caution": "Some of these results are doubtful; see the notes after them.", "structure": {"cell": {"a": 5.203, "b": 9.019, "c": 6.404, "beta": 105.75}, "sites": [["Ag", "2a", 0, 0, 0], ["Ag", "4g", 0, 0.3354, 0], ["Ni", "4h", 0, 0.1666, 0.5], ["Rh", "2d", 0, 0.5, 0.5], ["O", "4i", 0.1161, 0, 0.3352], ["O", "8j", 0.1099, 0.3357, 0.336]], "relaxed_in": "r²SCAN+U (U = 2.4 eV on Ni)", "starting_structure": "a guess, made by putting other elements into another crystal's structure, and relaxing or resizing it with learned potentials"}, "values": {"magnetic_order": "ferrimagnetic", "kind_of_order_is_decided_in_this_method": true, "net_moment_μB_per_formula_unit": 2.0, "magnetisation_T": 0.16, "site_moments_μB": {"Ag1": -0.06, "Ag2": -0.05, "Ni": 1.51, "Rh": -0.53, "O1": -0.05, "O2": -0.05}, "spin_polarisation_at_fermi_level_percent": 100, "whole_band_gap_of_the_insulating_spin_eV": 1.92, "list_of_orders": [{"order": "the ground state's order (spins opposed in all of the Ni–Rh pairs at 3.01 Å, none of the Ni–Ni pairs at 3.01 Å and all of the Ni–Rh pairs at 6.40 Å)", "energy_meV_per_magnetic_atom": 0}, {"order": "spins opposed in all of the Ni–Rh pairs at 3.01 Å, none of the Ni–Ni pairs at 3.01 Å and none of the Ni–Rh pairs at 6.40 Å", "energy_meV_per_magnetic_atom": 14.1}, {"order": "spins opposed in 2/3 of the Ni–Rh pairs at 3.01 Å, 2/3 of the Ni–Ni pairs at 3.01 Å and none of the Ni–Rh pairs at 6.40 Å (0.2 μB on Rh)", "energy_meV_per_magnetic_atom": 31}]}, "ground_state": {"method": "r²SCAN+U", "program": "dft", "energy_above_hull_meV_per_atom": 0}, "notes_on_the_results": {"notes": ["By their coarse meshes of k-points, the list's energies can be several meV off.", "Spins are opposed in all of the Ni–Rh pairs at 3.01 Å.", "This is the lowest state found from 15 collinear starts. The list's distances and energies, per Ni or Rh atom, are from rougher runs with fewer k-points, on the structure relaxed from parallel spins. Some spins of a parallel start turned over by themselves, so there is no relaxed parallel state to compare with. The list leaves out further states, from +33 up.", "The electrons with a U may settle in several states, and this is the lowest that a search found in this cell.", "It is a half-metal, with its gap in the minority spin.", "The crystal comes out as a metal with its U, which suits insulators: a U favours moments, and an order of charges or orbitals that would open a gap can be missed.", "The ground state leaves out spin–orbit coupling, which is strong on Rh, and can change or remove the moments, and with them the order and any gap."]}}